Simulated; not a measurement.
{"material": "amorphous In₄₂Ga₂₈Sn₁₉Zn₁₁ oxide", "family": "amorphous oxide semiconductors", "design": {"base": "In", "second": "Zn", "second_percent": 11, "third": "Sn", "third_percent": 19, "fourth": "Ga", "fourth_percent": 28}, "nominal_atomic_percent": {"Ga": 11.02, "In": 16.54, "O": 60.63, "Sn": 7.48, "Zn": 4.33}, "method": "One cell of this glass, which learned potentials quenched from the melt and DFT then relaxed. One cell's values scatter about the glass's. Springs kept the hot anions from pairing. So fast a quench leaves more disorder than a real glass has, and the composition may really crystallise or unmix. VASP then calculated the cells in r²SCAN+rVV10 at one k-point, without spin. A cell counts as relaxed if no force is over 0.15 eV/Å. A learned potential proposes how the ions follow a strain or a field, and directions in which it slides are pinned. That can leave one cell's modulus a fifth too high. The moduli are Voigt's averages, an upper bound. Neighbours are counted within 1.32 times the cation's usual distance to its three nearest anions, and their means are over the cations. The mean bond length averages each kind of bond's median. The formation energy is from the elements' crystals and molecules, whose runs had their own cutoff and k-meshes, with no correction. The electrons' responses are plain r²SCAN's. ε∞ is from our DFT code, by perturbation theory on a 3×3×3 mesh, with the cells as VASP had relaxed them. The ions' part of κ is VASP's, with Born charges from a finite field at one k-point. The spectrum is VASP's, of independent electrons on a 3×3×3 mesh, with the empty bands raised by HSE06's shift. Tauc's line is fitted where α is 30,000 to 200,000 per cm, and no gap is given where it ends well below the cells' lowest transitions. The index is at 633 nm, from our DFT code's ε∞, with that spectrum's dispersion.", "check_against_measurements": {"summary": "Against measurements on dense films and bulk glasses of oxides and oxynitrides, this method's mean error, and its root-mean-square error in a change, were: density 1% low and 5% (45 cases); Young's modulus 18% low and 21% (29 cases); index 1% high and 3% (34 cases); dielectric constant κ 3% low and 37% (76 cases); Tauc gap 13% low and 23% (31 cases, and 1 with no value). Over amorphous materials of all sorts, they were 1% high and 2% for 50 bond lengths, and 1% high and 13% for 53 coordination numbers. No formation energy or thermal conductivity was compared. Those cases had ε∞ from VASP's finite field at one k-point, so the index and κ with our DFT code's ε∞ haven't been compared with measurements.", "properties": {"density": {"bar": "met", "least_change_taken_as_resolved": "12%"}, "Young's modulus": {"bar": "missed, with an error in a change of 21% (23% among films), against a bar of 11% and 64% for predicting no change", "least_change_taken_as_resolved": "26%"}, "refractive index": {"bar": "missed, with an error in a change of 4.1% among films, against a bar of 3.5% and 19% for predicting no change", "least_change_taken_as_resolved": "7%"}, "dielectric constant κ": {"bar": "missed, with an error in a change of 37% (45% among films), against a bar of 15% and 90% for predicting no change", "least_change_taken_as_resolved": "57%"}, "mean bond length": {"bar": "missed, with an error in a change of 2.7% among films, against a bar of 2% and 22% for predicting no change", "least_change_taken_as_resolved": "4%"}, "mean coordination number": {"bar": "missed, with an error in a change of 13% (15% among films), against a bar of 10% and 69% for predicting no change", "least_change_taken_as_resolved": "17%"}}}, "atoms_in_the_cell": {"Ga": 11, "In": 17, "O": 61, "Sn": 7, "Zn": 5}, "density_g_per_cm3": 6.313, "youngs_modulus_gpa": 117.372, "mean_coordination": 5.25, "mean_bond_length_angstrom": 2.069, "formation_energy_ev_per_atom": -1.825, "static_dielectric_constant": 13.476, "refractive_index": 2.103, "bulk_modulus_gpa": 126.072, "shear_modulus_gpa": 43.638, "electronic_dielectric_constant": 4.2, "hse06_gap_between_levels_at_gamma_ev": 2.379, "failures": [], "structure_from_the_learned_potential": {"cubic_cell_side_angstrom": 10.873, "positions_angstrom": {"Ga": [[5.935, 9.209, 0.468], [6.095, 0.014, 8.046], [5.12, 8.031, 6.69], [3.516, 4.53, 9.262], [10.156, 2.249, 1.066], [3.102, 9.933, 1.329], [7.739, 5.591, 4.581], [6.013, 1.426, 10.375], [0.159, 7.618, 8.559], [1.918, 9.209, 6.403], [8.942, 1.893, 8.943]], "In": [[6.837, 4.371, 1.86], [3.02, 8.236, 9.426], [8.046, 8.154, 8.512], [8.142, 10.62, 2.179], [2.184, 1.774, 0.009], [0.432, 10.433, 3.324], [5.714, 7.743, 3.396], [6.011, 5.889, 9.956], [9.556, 0.27, 5.825], [10.45, 5.4, 2.297], [0.338, 10.813, 9.115], [3.726, 1.677, 7.128], [4.277, 4.902, 4.485], [0.956, 2.876, 7.485], [3.294, 5.083, 1.445], [8.619, 5.013, 7.474], [4.798, 1.927, 2.342]], "O": [[6.152, 9.077, 7.883], [10.29, 4.055, 0.725], [6.169, 3.136, 3.389], [0.265, 4.044, 3.948], [10.758, 1.376, 4.297], [5.896, 2.747, 0.709], [9.948, 9.052, 9.623], [10.153, 1.19, 7.643], [0.866, 6.917, 6.946], [6.557, 0.047, 0.708], [8.636, 3.656, 9.031], [4.723, 3.364, 5.918], [8.247, 1.787, 5.224], [7.268, 4.3, 5.931], [5.389, 8.919, 5.115], [2.405, 0.481, 3.548], [7.774, 7.438, 4.225], [3.922, 6.336, 9.524], [6.97, 6.299, 8.056], [6.976, 8.67, 1.958], [9.915, 7.178, 1.239], [3.872, 6.589, 3.083], [7.414, 0.898, 9.097], [1.547, 6.006, 1.972], [8.997, 10.001, 4.043], [3.39, 8.144, 7.387], [9.562, 6.474, 8.852], [4.169, 9.001, 0.061], [8.741, 1.799, 2.134], [3.291, 3.459, 3.043], [4.772, 0.829, 9.102], [0.982, 1.957, 1.78], [4.342, 9.425, 2.654], [5.745, 1.07, 6.641], [10.113, 10.127, 1.578], [2.8, 3.759, 10.767], [0.025, 7.031, 4.047], [4.754, 6.233, 6.228], [2.114, 2.418, 5.822], [5.274, 4.075, 8.89], [1.214, 9.255, 8.101], [10.204, 1.456, 10.261], [2.637, 8.634, 4.78], [7.758, 5.512, 0.357], [6.921, 8.001, 10.309], [1.615, 10.22, 10.803], [8.925, 9.126, 6.82], [5.227, 5.48, 0.993], [3.7, 0.814, 1.0], [1.221, 7.425, 10.128], [6.108, 5.657, 3.657], [1.599, 8.867, 2.156], [8.638, 4.634, 3.208], [0.257, 9.599, 5.366], [3.188, 10.667, 6.317], [2.257, 5.702, 5.0], [9.249, 6.213, 5.804], [10.428, 4.101, 6.748], [2.401, 4.44, 7.833], [5.275, 0.862, 4.064], [1.946, 1.546, 8.755]], "Sn": [[1.614, 2.414, 3.835], [9.393, 8.227, 5.055], [0.192, 8.671, 0.539], [0.303, 5.489, 5.52], [6.355, 2.328, 5.203], [3.96, 10.265, 4.468], [2.044, 7.266, 3.479]], "Zn": [[2.816, 6.201, 6.953], [9.274, 2.759, 3.849], [5.69, 4.777, 7.149], [8.062, 7.357, 0.978], [9.389, 5.048, 10.264]]}}, "structure_relaxed_by_dft": {"cubic_cell_side_angstrom": 10.848, "positions_angstrom": {"Ga": [[5.903, 9.185, 0.487], [6.072, 0.012, 8.02], [5.151, 7.968, 6.691], [3.505, 4.482, 9.232], [10.114, 2.241, 1.08], [3.091, 9.921, 1.333], [7.735, 5.583, 4.572], [5.951, 1.428, 10.351], [0.153, 7.621, 8.527], [1.932, 9.17, 6.379], [8.903, 1.905, 8.93]], "In": [[6.835, 4.35, 1.861], [3.021, 8.185, 9.397], [8.028, 8.152, 8.522], [8.087, 10.612, 2.205], [2.145, 1.746, 0.017], [0.452, 10.421, 3.309], [5.711, 7.727, 3.396], [6.009, 5.863, 9.936], [9.52, 0.271, 5.813], [10.43, 5.398, 2.293], [0.333, 10.8, 9.076], [3.709, 1.669, 7.119], [4.292, 4.869, 4.445], [0.928, 2.864, 7.467], [3.289, 5.087, 1.407], [8.587, 5.019, 7.455], [4.769, 1.925, 2.337]], "O": [[6.145, 9.049, 7.89], [10.303, 4.044, 0.722], [6.082, 3.177, 3.412], [0.266, 4.035, 3.944], [10.742, 1.368, 4.303], [5.89, 2.75, 0.72], [9.904, 9.056, 9.603], [10.113, 1.2, 7.621], [0.873, 6.917, 6.916], [6.535, 0.055, 0.698], [8.611, 3.672, 9.015], [4.7, 3.33, 5.907], [8.24, 1.811, 5.23], [7.253, 4.285, 5.923], [5.409, 8.89, 5.123], [2.442, 0.484, 3.527], [7.786, 7.43, 4.184], [3.905, 6.289, 9.534], [6.926, 6.31, 8.018], [6.966, 8.662, 1.966], [9.894, 7.164, 1.224], [3.875, 6.571, 3.049], [7.369, 0.917, 9.071], [1.544, 5.997, 1.946], [8.933, 9.998, 4.059], [3.404, 8.107, 7.368], [9.534, 6.469, 8.826], [4.136, 8.977, 0.054], [8.686, 1.817, 2.151], [3.265, 3.447, 3.027], [4.721, 0.833, 9.055], [0.965, 1.92, 1.803], [4.353, 9.395, 2.641], [5.72, 1.023, 6.585], [10.061, 10.105, 1.601], [2.783, 3.721, 10.745], [0.032, 7.013, 4.022], [4.757, 6.185, 6.193], [2.1, 2.406, 5.815], [5.273, 4.024, 8.877], [1.217, 9.244, 8.078], [10.164, 1.447, 10.246], [2.657, 8.615, 4.75], [7.756, 5.491, 0.361], [6.887, 7.966, 10.299], [1.582, 10.243, 10.798], [8.914, 9.097, 6.817], [5.231, 5.459, 0.992], [3.706, 0.821, 0.969], [1.209, 7.428, 10.107], [6.111, 5.66, 3.641], [1.595, 8.849, 2.145], [8.624, 4.62, 3.194], [0.262, 9.563, 5.334], [3.182, 10.642, 6.293], [2.264, 5.684, 4.978], [9.234, 6.209, 5.793], [10.396, 4.104, 6.735], [2.374, 4.428, 7.807], [5.343, 0.821, 4.006], [1.929, 1.546, 8.731]], "Sn": [[1.619, 2.408, 3.835], [9.383, 8.221, 5.038], [0.174, 8.674, 0.542], [0.312, 5.481, 5.504], [6.343, 2.312, 5.191], [3.994, 10.24, 4.463], [2.055, 7.246, 3.458]], "Zn": [[2.826, 6.17, 6.924], [9.278, 2.771, 3.86], [5.672, 4.729, 7.133], [8.033, 7.333, 1.0], [9.403, 5.059, 10.247]]}}, "run_times": ["r²SCAN response to a field in our DFT code, 4 runs (99 to 102 atoms): 28 to 35 s each on one H100."]}